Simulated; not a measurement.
{"formula": "BaAgScS3", "space_group": "P2_1/m", "property": "relaxed structure and formation energy", "method": {"name": "r²SCAN", "program": "dft", "known_error": "On compounds other than oxides and halides in our tests, it missed measured formation enthalpies by 0.06 eV per atom and volumes by 1.6% on average. Its competing phases and elements may have used any of our builds. Put on one zero, their energies agreed within 0.13 meV per atom in nine of ten, but about one magnetic run in fifty ended in another state."}, "notes": ["A learned potential took the relaxation's first steps, and DFT finished it. No distortion of lower symmetry was looked for, except any that an order of spins or orbitals brings, so the crystal may be unstable against one.", "The hull is built from a list of measured and predicted phases of these elements, in the same method. Most of those were relaxed by a learned potential and then loosely by DFT, which in a few left the potential's cell as it was.", "In our tests the cohesive energies of 22 transition metals missed by 0.4 eV per atom on average, and a compound carries its elements' errors in proportion.", "A label such as S1 counts that element's sites, in the structure's order.", "Our list of phases has no other structure of this formula, so none was compared.", "r²SCAN puts Cu's and Ag's filled d levels too high, so such a compound's gap is typically 0.6 to 1.1 eV too narrow, and can close."], "structure": {"cell": {"a": 8.046, "b": 4.003, "c": 9.129, "beta": 107.89}, "sites": [["Ag", "2e", 0.0951, 0.25, 0.0954], ["Ba", "2e", 0.2246, 0.25, 0.756], ["Sc", "2e", 0.6778, 0.25, 0.6514], ["S", "2e", 0.111, 0.25, 0.3723], ["S", "2e", 0.542, 0.25, 0.3586], ["S", "2e", 0.731, 0.25, 0.9525]], "relaxed_in": "r²SCAN", "before_relaxation": {"source": "a calculated one from the Open Quantum Materials Database", "space_group": "P2_1/m", "cell": {"a": 8.038, "b": 4.024, "c": 9.195, "beta": 108.11}, "sites": [["Ag", "2e", 0.0999, 0.25, 0.0967], ["Ba", "2e", 0.2263, 0.25, 0.7572], ["Sc", "2e", 0.6793, 0.25, 0.6519], ["S", "2e", 0.1092, 0.25, 0.3714], ["S", "2e", 0.5419, 0.25, 0.3598], ["S", "2e", 0.727, 0.25, 0.9519]]}}, "values": {"formation_energy_eV_per_atom": -1.779, "energy_above_hull_meV_per_atom": 25, "cohesive_energy_eV_per_atom": 4.75, "band_gap_eV": 1.05, "gap_is_direct": false, "least_direct_gap_eV": 1.17, "density_g_per_cm3": 4.59, "volume_Å3_per_atom": 23.32, "magnetic_order": "none", "dimensions_of_bonding": 3, "is_polar": false, "nearest_neighbours_Å": {"Ag–S": 2.49, "Sc–S": 2.56, "Ba–S": 3.14}, "neighbours": {"Ag": "4 S (1 at 2.49, 2 at 2.56 and 1 at 2.82 Å), 2 Ag at 2.78 Å and 2 Sc at 3.18 Å [AgS₄ tetrahedron, uneven bonds, angles 101 to 118°]", "Ba": "8 S (7 at 3.14 to 3.34 and 1 at 3.92 Å) and 3 Ag (1 at 3.56 and 2 at 3.82 Å)", "Sc": "6 S (1 at 2.56, 3 at 2.65 and 2 at 2.68 Å) and 2 Ag at 3.18 Å [ScS₆ octahedron, angles 82 to 100°]", "S1": "1 Ag at 2.49 Å, 2 Sc at 2.68 Å and 3 Ba (2 at 3.27 and 1 at 3.34 Å)", "S2": "3 Sc (1 at 2.56 and 2 at 2.65 Å) and 2 Ba at 3.14 Å", "S3": "3 Ag (2 at 2.56 and 1 at 2.82 Å), 1 Sc at 2.65 Å and 3 Ba (2 at 3.26 and 1 at 3.92 Å)"}, "shortest_distances_of_other_pairs_Å": {"Sc–Sc": 3.87}, "lowest_mixture_of_other_formulas": [{"formula": "BaAgSc3S6", "space_group": "Pnma", "share_of_atoms": 0.458, "formation_energy_eV_per_atom": -2.01, "structure_is_from": "the Materials Project"}, {"formula": "BaAg2S2", "space_group": "R-3", "share_of_atoms": 0.312, "formation_energy_eV_per_atom": -1.079, "structure_is_from": "our own calculations"}, {"formula": "Ba3Sc2S6", "space_group": "R-3c", "share_of_atoms": 0.229, "formation_energy_eV_per_atom": -2.383, "structure_is_from": "our own calculations"}], "energy_above_that_mixture_meV_per_atom": 25}, "notes_on_the_results": {"notes": ["Through its 4 S, Ag shares edges with 2 Ag, 3 Ba and 2 Sc, and corners with 2 Ag (Ag–S–Ag 103°), 6 Ba and 1 Sc. Through its 8 S, Ba shares faces with 2 Ba and 1 Sc, edges with 3 Ag, 4 Ba and 3 Sc, and corners with 6 Ag and 6 Sc. Through its 6 S, Sc shares a face with 1 Ba, edges with 2 Ag, 3 Ba and 4 Sc, and corners with 1 Ag and 6 Ba.", "The formation energy is relative to fcc Ag, bcc Ba, hcp Sc (ferromagnetic in r²SCAN, unlike the real metal; the moments lower that metal by about 40 meV per Sc atom) and orthorhombic S₈.", "The BaAg₂S₂ in the mixture lies 27 meV per atom below a measured form, which is in space group P-3m1 (COD 1509711).", "No moments survive from a start with parallel spins.", "The band gap is indirect, from Γ to the zone-boundary point k = (0, 0, 0.5). The least direct gap lies at a point near k = (0, 0, 0.22). Here k is in the reciprocal axes of the conventional cell."]}, "run_times": {"relaxation_and_ground_state": ["The learned potential PET-MAD, first guess at the structure, which DFT may not use (12 atoms): 9 s on 4 vCPUs (AMD EPYC).", "r²SCAN single point, 2 runs (12 atoms): 13 s (144 k-points) and 17 s (36 k-points, spin-polarised) on 4 vCPUs (AMD EPYC).", "r²SCAN relaxation (12 atoms, 36 k-points, 5 steps): 15 s on 4 vCPUs (AMD EPYC).", "r²SCAN single point with band energies (12 atoms, 36 k-points, bands at 84 k-points): 9 s on 16 vCPUs (AMD EPYC).", "r²SCAN single point with band energies (12 atoms, 36 k-points, bands at 21 k-points): 11 s on 4 vCPUs (AMD EPYC).", "Together these used 6.7 vCPU-minutes."]}}